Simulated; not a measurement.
{"material": "amorphous Zn₅₈In₂₃Sn₁₉ oxide", "nominal_atomic_percent": {"In": 9.98, "O": 56.62, "Sn": 8.24, "Zn": 25.16}, "how_its_cells_were_made": "The learned potential PET-MAD-S 1.6 cooled 6 melts of about 100 atoms (starting temperature 3300 to 3600 K) at 73 to 78 K/ps, with its pressure corrected to DFT's, to 45% of their starting temperature, and then to 300 K in a few ps. VASP, in r²SCAN+rVV10 without spin, then relaxed each glass's atoms and volume at 0 K. Springs kept the hot anions from pairing. So fast a quench leaves more disorder than a real glass has, and the composition may really crystallise or unmix.", "cell": "Number 5 of 6. One cell's values scatter about the glass's.", "atoms_in_the_cell": {"In": 10, "O": 56, "Sn": 8, "Zn": 25}, "structure": {"method": "A learned potential's quench, last relaxed in r²SCAN+rVV10 by our DFT code.", "cubic_cell_side_angstrom": 10.683, "positions_angstrom": {"In": [[5.01, 8.4, 10.04], [10.39, 8.01, 0.82], [8.64, 0.6, 0.58], [0.29, 3.47, 3.01], [3.66, 2.47, 3.25], [1.28, 2.42, 10.68], [2.3, 5.57, 1.17], [9.86, 6.27, 3.61], [6.76, 6.8, 4.75], [5.5, 3.11, 0.63]], "O": [[3.24, 2.3, 10.01], [6.97, 8.08, 0.08], [2.67, 0.78, 4.52], [5.29, 1.49, 4.42], [7.39, 2.22, 1.09], [10.55, 0.1, 3.81], [9.25, 9.08, 7.68], [9.3, 4.5, 2.34], [8.27, 2.95, 6.95], [3.04, 6.32, 5.83], [0.48, 0.3, 6.58], [10.22, 1.88, 1.21], [8.32, 5.34, 4.71], [6.39, 7.27, 2.8], [4.56, 10.44, 9.46], [8.2, 0.09, 5.23], [3.03, 9.52, 6.35], [5.82, 2.61, 9.3], [2.09, 10.35, 1.19], [0.25, 4.16, 7.52], [3.41, 4.63, 7.86], [8.84, 5.94, 7.61], [1.06, 5.45, 2.94], [0.04, 2.92, 5.01], [6.64, 8.51, 8.06], [3.95, 4.16, 1.78], [6.4, 5.4, 9.2], [3.37, 6.81, 2.71], [7.71, 10.34, 2.28], [9.52, 8.04, 2.66], [3.24, 1.43, 7.08], [0.99, 4.52, 10.52], [6.65, 4.83, 1.42], [3.85, 7.57, 8.53], [4.86, 1.49, 1.79], [7.78, 2.43, 4.04], [5.48, 3.39, 6.75], [4.61, 9.2, 1.28], [4.32, 6.34, 0.25], [6.03, 0.54, 6.93], [0.18, 1.48, 9.11], [7.97, 0.31, 9.3], [9.82, 9.65, 10.41], [8.95, 3.81, 9.58], [5.51, 9.08, 5.4], [8.25, 8.11, 5.36], [1.84, 2.42, 2.17], [1.62, 9.56, 8.96], [1.75, 8.6, 3.78], [3.02, 3.57, 4.95], [5.52, 4.98, 4.05], [9.33, 6.52, 10.5], [5.64, 6.35, 6.45], [0.25, 6.51, 5.44], [0.74, 6.75, 8.29], [1.66, 7.5, 0.54]], "Sn": [[10.59, 10.31, 8.49], [1.35, 10.01, 5.06], [4.42, 0.17, 5.61], [7.27, 9.56, 6.46], [4.1, 2.8, 8.25], [10.25, 5.34, 9.13], [5.06, 5.89, 2.19], [4.4, 4.8, 5.78]], "Zn": [[2.81, 8.67, 2.0], [7.05, 6.61, 7.83], [2.05, 6.71, 4.21], [6.79, 2.19, 5.76], [9.73, 2.58, 8.11], [8.88, 9.56, 3.75], [7.42, 6.13, 0.1], [1.75, 2.27, 5.81], [6.18, 0.66, 8.92], [6.46, 8.94, 1.88], [4.45, 5.74, 9.08], [3.83, 0.3, 0.62], [4.19, 7.85, 6.57], [9.4, 1.52, 4.87], [2.04, 7.72, 9.29], [8.82, 3.52, 0.78], [8.09, 8.95, 9.42], [7.53, 4.16, 3.28], [7.2, 3.8, 8.38], [9.8, 7.44, 6.71], [6.67, 1.25, 2.88], [1.52, 5.59, 6.86], [0.88, 0.57, 2.25], [9.36, 4.49, 6.16], [3.07, 10.45, 8.21]]}}, "density": {"method": "The volume that VASP's r²SCAN+rVV10 gave after the learned potential's quench.", "known_error": "It was 4% from the measured density (root mean square) in 45 oxide glasses and dense films.", "g_per_cm3": 6.3}, "thermal_conductivity": {"method": "Calculated by the harmonic theory of Allen and Feldman, in r²SCAN+rVV10 without spin, by our plane-wave PAW DFT code. That relaxed the cell's atoms again at its volume, to 0.003 eV/Å, and found its force constants by perturbation theory, at 500 eV and Γ. They were interpolated to 4×4×4 wavevectors, with the long-ranged forces of the Born charges. A mode's diffusivity sums its couplings to the others by the heat flux, and we gave that sum's delta function a Gaussian's standard deviation of 0.97 meV, which is four spacings of the lower half of the modes. The modes have Bose–Einstein statistics, and the structure is frozen at every temperature. Anharmonicity, the long free paths of sound waves, any electrons' heat and a film's interfaces are left out.", "known_error": "It usually reads low, and it failed its check on films. For about 55 bulk oxide glasses at room temperature, it gave a median 0.8 of the measured value, and 0.65 to 1.1 for eight in ten. About a quarter of those were measured as diffusivities, which we multiplied by our own heat capacities. For 19 oxide and nitride films the median was 0.8 too, but that range was 0.5 to 1.6, and it predicted the changes between one laboratory's films no better than assuming none. In–Zn and In–Ga–Zn oxides read 0.45 to 0.75, and no oxide of Hf or Zr could be checked. Other temperatures are nearly unchecked, and the cold values can be much lower still, as Si₃N₄'s was at 100 K.", "at_300_k_w_per_m_k": 0.807, "along_x_y_and_z_at_300_k_w_per_m_k": [0.81, 0.788, 0.822], "by_temperature_w_per_m_k": {"100 K": 0.466, "150 K": 0.605, "200 K": 0.699, "250 K": 0.763, "300 K": 0.807, "400 K": 0.859, "500 K": 0.887, "600 K": 0.904}}, "dielectric_response": {"method": "Perturbation theory in r²SCAN+rVV10 by our DFT code, on a shifted 2×2×2 mesh, with the ions' part from the harmonic modes at Γ. One soft mode can dominate that part in a cell.", "known_error": "These weren't themselves checked against measurements. In 356 oxide cells both constants were a median 2% above those of a method in VASP, whose static constant erred by about 25% against measured oxides. That one was 1.6 to 1.8 times too high for five of nine films with much La or Zr, and only 0.4 to 0.6 of the four highest measured constants, those of Nb₂O₅, SrTa₂O₆, LaLuO₃ and a bismuth borate.", "electronic_dielectric_constant": 4.46, "static_dielectric_constant": 14.6, "mean_born_charges_e": {"In": 3.23, "O": -2.1, "Sn": 3.87, "Zn": 2.18}}, "run_times": ["r²SCAN+rVV10 relaxation, perturbation theory with a field and Allen–Feldman sums in our DFT code (99 atoms): 682 s on 16 vCPUs (AMD EPYC)."]}